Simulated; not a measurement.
{"series": "A free film of a compound in the phase monoclinic (P2₁/c) with (-111) faces, 5 layers of cations thick, at its crystal's own lattice, with 1 × (O added as a peroxide) on each face of the cell", "what_changes": "the compound", "about": "These values are gathered from the members' own records, and the series may have further members that aren't given here. A pair of members is compared in the methods that have both. The methods disagree on it if two put it in opposite orders, each by more than any stated margin, and it's otherwise too close to tell if one is within that margin. Signs are counted likewise. A percentage is null where the mean size is within the margin. Agreement between methods doesn't show that they're right.", "quantities": [{"quantity": "the mean surface energy of its two faces, against free O2 at 0 K, in J/m²", "methods_and_checks": ["Single points, in VASP unless another code is named, on r²SCAN+rVV10 structures that the learned potential PET-MAD searched, at 0 K with static nuclei. One-shot HSE06 is HSE06's energy and levels on r²SCAN+rVV10's orbitals, without self-consistency. It hasn't been checked against measurements. A search with twice the effort, from another seed, found a lower form, by over 0.02 J/m², in 3 of 34 films with an ending or moved ions that keep their phase. The largest gain was 0.09 J/m², or 8% of their mean surface energy. The records give the forms so found, but a film with no such start may have missed as much."], "members": [{"member": "HfO2", "r²SCAN+rVV10": 1.57, "r²SCAN": 1.367, "PBEsol": 1.232, "LDA": 1.331, "one-shot HSE06": 1.282}, {"member": "ZrO2", "r²SCAN+rVV10": 1.411, "r²SCAN": 1.223, "PBEsol": 1.103, "LDA": 1.203, "one-shot HSE06": 1.159}, {"member": "Hf0.5Zr0.5O2", "r²SCAN+rVV10": 1.487, "r²SCAN": 1.292, "PBEsol": 1.165, "LDA": 1.263, "one-shot HSE06": 1.218}], "agreement": {"margin": 0.02, "all methods": {"on_each_member's_sign": {"agree": 3, "disagree": 0}, "on_each_pair's_order": {"agree": 3, "disagree": 0}}, "r²SCAN against r²SCAN+rVV10": {"on_each_member's_sign": {"agree": 3, "disagree": 0}, "on_each_pair's_order": {"agree": 3, "disagree": 0}, "mean_difference": -0.195, "mean_absolute_difference_as_percent_of_the_mean_size": 13.1, "mean_absolute_difference_in_changes_between_members_as_percent_of_their_mean_size": 9.4}, "PBEsol against r²SCAN+rVV10": {"on_each_member's_sign": {"agree": 3, "disagree": 0}, "on_each_pair's_order": {"agree": 3, "disagree": 0}, "mean_difference": -0.323, "mean_absolute_difference_as_percent_of_the_mean_size": 21.7, "mean_absolute_difference_in_changes_between_members_as_percent_of_their_mean_size": 18.9}, "LDA against r²SCAN+rVV10": {"on_each_member's_sign": {"agree": 3, "disagree": 0}, "on_each_pair's_order": {"agree": 3, "disagree": 0}, "mean_difference": -0.224, "mean_absolute_difference_as_percent_of_the_mean_size": 15.0, "mean_absolute_difference_in_changes_between_members_as_percent_of_their_mean_size": 19.5}, "one-shot HSE06 against r²SCAN+rVV10": {"on_each_member's_sign": {"agree": 3, "disagree": 0}, "on_each_pair's_order": {"agree": 3, "disagree": 0}, "mean_difference": -0.27, "mean_absolute_difference_as_percent_of_the_mean_size": 18.1, "mean_absolute_difference_in_changes_between_members_as_percent_of_their_mean_size": 22.6}}}, {"quantity": "the film's energy over the compound's usual crystal, against free O2 at 0 K, in meV per cation", "methods_and_checks": ["Single points, in VASP unless another code is named, on r²SCAN+rVV10 structures that the learned potential PET-MAD searched, at 0 K with static nuclei. One-shot HSE06 is HSE06's energy and levels on r²SCAN+rVV10's orbitals, without self-consistency. It hasn't been checked against measurements. A search with twice the effort, from another seed, found a lower form, by over 0.02 J/m², in 3 of 34 films with an ending or moved ions that keep their phase. The largest gain was 0.09 J/m², or 8% of their mean surface energy. The records give the forms so found, but a film with no such start may have missed as much."], "members": [{"member": "HfO2", "r²SCAN+rVV10": 426.8, "r²SCAN": 371.6, "PBEsol": 335.0, "LDA": 361.8, "one-shot HSE06": 348.6}, {"member": "ZrO2", "r²SCAN+rVV10": 390.9, "r²SCAN": 338.8, "PBEsol": 305.6, "LDA": 333.3, "one-shot HSE06": 321.0}, {"member": "Hf0.5Zr0.5O2", "r²SCAN+rVV10": 408.2, "r²SCAN": 354.6, "PBEsol": 319.8, "LDA": 346.7, "one-shot HSE06": 334.3}], "agreement": {"margin": 3.0, "all methods": {"on_each_member's_sign": {"agree": 3, "disagree": 0}, "on_each_pair's_order": {"agree": 3, "disagree": 0}}, "r²SCAN against r²SCAN+rVV10": {"on_each_member's_sign": {"agree": 3, "disagree": 0}, "on_each_pair's_order": {"agree": 3, "disagree": 0}, "mean_difference": -53.6, "mean_absolute_difference_as_percent_of_the_mean_size": 13.1, "mean_absolute_difference_in_changes_between_members_as_percent_of_their_mean_size": 8.6}, "PBEsol against r²SCAN+rVV10": {"on_each_member's_sign": {"agree": 3, "disagree": 0}, "on_each_pair's_order": {"agree": 3, "disagree": 0}, "mean_difference": -88.5, "mean_absolute_difference_as_percent_of_the_mean_size": 21.7, "mean_absolute_difference_in_changes_between_members_as_percent_of_their_mean_size": 18.1}, "LDA against r²SCAN+rVV10": {"on_each_member's_sign": {"agree": 3, "disagree": 0}, "on_each_pair's_order": {"agree": 3, "disagree": 0}, "mean_difference": -61.4, "mean_absolute_difference_as_percent_of_the_mean_size": 15.0, "mean_absolute_difference_in_changes_between_members_as_percent_of_their_mean_size": 20.6}, "one-shot HSE06 against r²SCAN+rVV10": {"on_each_member's_sign": {"agree": 3, "disagree": 0}, "on_each_pair's_order": {"agree": 3, "disagree": 0}, "mean_difference": -74.0, "mean_absolute_difference_as_percent_of_the_mean_size": 18.1, "mean_absolute_difference_in_changes_between_members_as_percent_of_their_mean_size": 23.1}}}, {"quantity": "the film's gap, in eV", "methods_and_checks": ["Single points, in VASP unless another code is named, on r²SCAN+rVV10 structures that the learned potential PET-MAD searched, at 0 K with static nuclei. One-shot HSE06 is HSE06's energy and levels on r²SCAN+rVV10's orbitals, without self-consistency. The crystals' ionisation energies in HSE06, one-shot or self-consistent, against 9 from photoemission on oxides and GaN: 7% off on average (our mark is 10%), and 3 are too large in size; the changes between them are 71% off (mark 50%), and 24 of 27 go the right way. This missed our marks. A search with twice the effort, from another seed, found a lower form, by over 0.02 J/m², in 3 of 34 films with an ending or moved ions that keep their phase. The largest gain was 0.09 J/m², or 8% of their mean surface energy. The records give the forms so found, but a film with no such start may have missed as much. One-shot gaps are wider than self-consistent ones by 10% in TiO2, 32% in CeO2, and within 5% of them in our other compounds that had both."], "members": [{"member": "HfO2", "r²SCAN+rVV10": 4.07, "one-shot HSE06": 5.58}, {"member": "ZrO2", "r²SCAN+rVV10": 4.14, "one-shot HSE06": 5.34}, {"member": "Hf0.5Zr0.5O2", "r²SCAN+rVV10": 4.08, "one-shot HSE06": 5.41}], "agreement": {"margin": 0.05, "one-shot HSE06 against r²SCAN+rVV10": {"on_each_member's_sign": {"agree": 3, "disagree": 0}, "on_each_pair's_order": {"agree": 0, "disagree": 2, "too_close_to_tell": 1}, "mean_difference": 1.35, "mean_absolute_difference_as_percent_of_the_mean_size": 32.9, "mean_absolute_difference_in_changes_between_members_as_percent_of_their_mean_size": null}}}, {"quantity": "the crystal's ionisation energy through the film's faces, as their mean, in eV", "methods_and_checks": ["Single points, in VASP unless another code is named, on r²SCAN+rVV10 structures that the learned potential PET-MAD searched, at 0 K with static nuclei. One-shot HSE06 is HSE06's energy and levels on r²SCAN+rVV10's orbitals, without self-consistency. The crystals' ionisation energies in HSE06, one-shot or self-consistent, against 9 from photoemission on oxides and GaN: 7% off on average (our mark is 10%), and 3 are too large in size; the changes between them are 71% off (mark 50%), and 24 of 27 go the right way. This missed our marks. A search with twice the effort, from another seed, found a lower form, by over 0.02 J/m², in 3 of 34 films with an ending or moved ions that keep their phase. The largest gain was 0.09 J/m², or 8% of their mean surface energy. The records give the forms so found, but a film with no such start may have missed as much. One-shot gaps are wider than self-consistent ones by 10% in TiO2, 32% in CeO2, and within 5% of them in our other compounds that had both."], "members": [{"member": "HfO2", "r²SCAN+rVV10": 7.47, "one-shot HSE06": 8.2}, {"member": "ZrO2", "r²SCAN+rVV10": 7.37, "one-shot HSE06": 8.1}, {"member": "Hf0.5Zr0.5O2", "r²SCAN+rVV10": 7.41, "one-shot HSE06": 8.14}], "agreement": {"margin": 0.05, "one-shot HSE06 against r²SCAN+rVV10": {"on_each_member's_sign": {"agree": 3, "disagree": 0}, "on_each_pair's_order": {"agree": 2, "disagree": 0, "too_close_to_tell": 1}, "mean_difference": 0.73, "mean_absolute_difference_as_percent_of_the_mean_size": 9.8, "mean_absolute_difference_in_changes_between_members_as_percent_of_their_mean_size": 0.0}}}, {"quantity": "the energy of the change from the bare film, against free O2 at 0 K, in eV for each (O added as a peroxide)", "methods_and_checks": ["Single points, in VASP unless another code is named, on r²SCAN+rVV10 structures that the learned potential PET-MAD searched, at 0 K with static nuclei. One-shot HSE06 is HSE06's energy and levels on r²SCAN+rVV10's orbitals, without self-consistency. It hasn't been checked against measurements. A search with twice the effort, from another seed, found a lower form, by over 0.02 J/m², in 3 of 34 films with an ending or moved ions that keep their phase. The largest gain was 0.09 J/m², or 8% of their mean surface energy. The records give the forms so found, but a film with no such start may have missed as much."], "members": [{"member": "HfO2", "r²SCAN+rVV10": 0.176, "r²SCAN": 0.283, "PBEsol": 0.146, "LDA": -0.179, "one-shot HSE06": 0.414}, {"member": "ZrO2", "r²SCAN+rVV10": 0.135, "r²SCAN": 0.23, "PBEsol": 0.059, "LDA": -0.25, "one-shot HSE06": 0.32}, {"member": "Hf0.5Zr0.5O2", "r²SCAN+rVV10": 0.161, "r²SCAN": 0.263, "PBEsol": 0.106, "LDA": -0.215, "one-shot HSE06": 0.373}], "agreement": {"margin": 0.03, "all methods": {"on_each_member's_sign": {"agree": 0, "disagree": 3}, "on_each_pair's_order": {"agree": 1, "disagree": 0, "too_close_to_tell": 2}}, "r²SCAN against r²SCAN+rVV10": {"on_each_member's_sign": {"agree": 3, "disagree": 0}, "on_each_pair's_order": {"agree": 1, "disagree": 0, "too_close_to_tell": 2}, "mean_difference": 0.101, "mean_absolute_difference_as_percent_of_the_mean_size": 64.4, "mean_absolute_difference_in_changes_between_members_as_percent_of_their_mean_size": null}, "PBEsol against r²SCAN+rVV10": {"on_each_member's_sign": {"agree": 3, "disagree": 0}, "on_each_pair's_order": {"agree": 1, "disagree": 0, "too_close_to_tell": 2}, "mean_difference": -0.0537, "mean_absolute_difference_as_percent_of_the_mean_size": 34.1, "mean_absolute_difference_in_changes_between_members_as_percent_of_their_mean_size": null}, "LDA against r²SCAN+rVV10": {"on_each_member's_sign": {"agree": 0, "disagree": 3}, "on_each_pair's_order": {"agree": 1, "disagree": 0, "too_close_to_tell": 2}, "mean_difference": -0.372, "mean_absolute_difference_as_percent_of_the_mean_size": 236.4, "mean_absolute_difference_in_changes_between_members_as_percent_of_their_mean_size": null}, "one-shot HSE06 against r²SCAN+rVV10": {"on_each_member's_sign": {"agree": 3, "disagree": 0}, "on_each_pair's_order": {"agree": 1, "disagree": 0, "too_close_to_tell": 2}, "mean_difference": 0.212, "mean_absolute_difference_as_percent_of_the_mean_size": 134.5, "mean_absolute_difference_in_changes_between_members_as_percent_of_their_mean_size": null}}}, {"quantity": "the mean surface stress, in N/m", "methods_and_checks": ["Single points, in VASP unless another code is named, on r²SCAN+rVV10 structures that the learned potential PET-MAD searched, at 0 K with static nuclei. One-shot HSE06 is HSE06's energy and levels on r²SCAN+rVV10's orbitals, without self-consistency. It hasn't been checked against measurements. A search with twice the effort, from another seed, found a lower form, by over 0.02 J/m², in 3 of 34 films with an ending or moved ions that keep their phase. The largest gain was 0.09 J/m², or 8% of their mean surface energy. The records give the forms so found, but a film with no such start may have missed as much."], "members": [{"member": "HfO2", "r²SCAN+rVV10": 1.49}, {"member": "ZrO2", "r²SCAN+rVV10": 1.36}, {"member": "Hf0.5Zr0.5O2", "r²SCAN+rVV10": 1.36}]}]}